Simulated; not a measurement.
{"formula": "Sr3ZnCoO6", "space_group": "P-1", "property": "band gap", "method": {"name": "HSE06, without phonons or spin–orbit coupling", "program": "dft", "known_error": "In our tests on 44 magnetic insulators of 3d metals, HSE06 missed the measured gap, mostly an edge of absorption, by 0.7 eV on average, and was usually too wide."}, "notes": ["The least direct gap is taken within one spin.", "Excitations within a partly filled d shell can absorb light far below this gap.", "The remaining notes are on the crystal's structure and ground state.", "The crystal's structure is within 0.1 Å of space group R-3c.", "r²SCAN+U can choose the wrong magnetic order, or give one to a crystal that really has none."], "caution": "The crystal's structure or ground state is in some doubt; see the notes after the results.", "structure": {"cell": {"a": 6.544, "b": 9.124, "c": 9.517, "alpha": 90.36, "beta": 90.13, "gamma": 94.01}, "sites": [["Sr", "2i", 0.1135, 0.0669, 0.3179], ["Sr", "2i", 0.1153, 0.5699, 0.8174], ["Sr", "2i", 0.248, 0.749, 0.136], ["Sr", "2i", 0.2511, 0.2508, 0.6349], ["Sr", "2i", 0.3847, 0.4297, 0.3171], ["Sr", "2i", 0.3862, 0.9331, 0.8178], ["Zn", "2i", 0.2523, 0.249, 0.9985], ["Zn", "2i", 0.2501, 0.7499, 0.502], ["Co", "1a", 0, 0, 0], ["Co", "1e", 0.5, 0.5, 0], ["Co", "1f", 0.5, 0, 0.5], ["Co", "1g", 0, 0.5, 0.5], ["O", "2i", 0.0369, 0.3158, 0.4058], ["O", "2i", 0.0394, 0.8203, 0.9058], ["O", "2i", 0.0874, 0.6151, 0.3427], ["O", "2i", 0.0931, 0.1201, 0.8427], ["O", "2i", 0.2247, 0.4766, 0.0626], ["O", "2i", 0.226, 0.9792, 0.564], ["O", "2i", 0.2736, 0.0199, 0.0651], ["O", "2i", 0.2746, 0.5219, 0.5639], ["O", "2i", 0.4109, 0.8825, 0.343], ["O", "2i", 0.4149, 0.3863, 0.8406], ["O", "2i", 0.4621, 0.1827, 0.4057], ["O", "2i", 0.4626, 0.6849, 0.9083]], "relaxed_in": "r²SCAN+U (U = 2.3 eV on Co)", "starting_structure": "a calculated one from the Alexandria database"}, "values": {"band_gap_eV": 2.86, "gap_type": "between opposite spins", "valence_top_at": "Γ", "conduction_bottom_at": "Γ", "least_direct_gap_eV": 2.88, "least_direct_gap_at": "Γ", "sizes_of_the_largest_moments_within_atomic_spheres_μB": {"Co": 1.03}}, "ground_state": {"method": "r²SCAN+U", "program": "dft", "energy_above_hull_meV_per_atom": 0, "band_gap_eV": 1.66, "magnetic_order": "ferrimagnetic", "kind_of_order_is_decided_in_this_method": false}, "notes_on_the_results": {"notes": ["The valence top is in the spin of the positive moments, and the conduction bottom in the other.", "The remaining notes are on the crystal's structure and ground state.", "The magnetic order is undecided, since the lowest states are too close to rank with confidence. Its opposed Co moments are equal, as in an antiferromagnet, and it counts as ferrimagnetic only because no symmetry relates their sites."]}, "run_times": {"this_property": ["HSE06 single point with band energies (44 atoms, 18 k-points, bands at 8 k-points, spin-polarised): 3.0 min on 32 vCPUs (AMD EPYC)."]}}